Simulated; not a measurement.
{"formula": "CsFeSbF6", "space_group": "P1", "property": "band gap", "method": {"name": "HSE06, without phonons or spin–orbit coupling, but for the values that name the coupling", "program": "dft", "known_error": "In our tests on 44 magnetic insulators of 3d metals, HSE06 missed the measured gap, mostly an edge of absorption, by 0.7 eV on average, and was usually too wide."}, "notes": ["The least direct gap is taken within one spin.", "Excitations within a partly filled d shell can absorb light far below this gap.", "That is with the moments along c, and is only an estimate, since a magnet's band edges may be other states in the two methods.", "Coordinates of k are in the reciprocal axes of the conventional cell.", "The remaining notes are on the crystal's structure and ground state.", "r²SCAN+U can choose the wrong magnetic order, or give one to a crystal that really has none."], "caution": "The crystal's structure or ground state is in some doubt; see the notes after the results.", "structure": {"cell": {"a": 5.323, "b": 5.727, "c": 6.035, "alpha": 90.09, "beta": 88.02, "gamma": 67.71}, "sites": [["Cs", "1a", 0, 0, 0], ["Fe", "1a", 0.3277, 0.2874, 0.471], ["Sb", "1a", 0.6964, 0.6365, 0.506], ["F", "1a", 0.0372, 0.5233, 0.2654], ["F", "1a", 0.3383, 0.6145, 0.6413], ["F", "1a", 0.4826, 0.9281, 0.2924], ["F", "1a", 0.4807, 0.0857, 0.7205], ["F", "1a", 0.5805, 0.4396, 0.2834], ["F", "1a", 0.9455, 0.2522, 0.5709]], "relaxed_in": "r²SCAN+U (U = 2.5 eV on Fe)", "starting_structure": "a calculated one from the Alexandria database"}, "values": {"band_gap_eV": 4.07, "gap_type": "indirect, but nearly direct", "valence_top_at": "zone-boundary point k = (0, 0.5, 0)", "conduction_bottom_at": "zone-boundary point k = (0.5, 0, 0)", "least_direct_gap_eV": 4.09, "least_direct_gap_at": "zone-boundary point k = (0, 0, 0.5)", "band_gap_with_spin_orbit_eV": 4.05, "sizes_of_the_largest_moments_within_atomic_spheres_μB": {"Fe": 3.37}}, "ground_state": {"method": "r²SCAN+U", "program": "dft", "energy_above_hull_meV_per_atom": 82, "band_gap_eV": 3.48, "band_gap_with_spin_orbit_eV": 3.46, "magnetic_order": "ferromagnetic", "kind_of_order_is_decided_in_this_method": false}, "notes_on_the_results": {"notes": ["Both edges belong to the minority spin.", "The gap with spin–orbit coupling is HSE06's, less the 0.02 eV that the coupling takes from the gap in r²SCAN+U on this structure.", "The remaining notes are on the crystal's structure and ground state.", "The crystal's relaxation moved far from the starting structure.", "The magnetic order is undecided, since the lowest states are too close to rank with confidence."]}, "run_times": {"this_property": ["HSE06 single point with band energies (9 atoms, 36 k-points, bands at 7 k-points, spin-polarised): 37 s on 16 vCPUs (Intel Xeon)."]}}